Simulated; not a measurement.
{"film": "amorphous In–Zn oxide (In:Zn = 1:5)", "defect": "one added H", "method": "Plane-wave PAW DFT in VASP 6.6.1, with the potentials In_d, Ga_d_GW, Zn, O and H, at 450 eV, in a periodic amorphous cell of about 72 metal atoms, made self-consistent at the one k-point (¼, ¼, ¼). Each run begins with a rough one in PBEsol, which in a charged cell gives a BRMIX warning, as it starts from neutral atoms. Every run is a single point at a structure that r²SCAN relaxed in our DFT code, in a cell that a learned potential had quenched. A defect's structure is a minimum from a search about one site. It needn't be the lowest there, nor its charge the stable one. The cell has one defect for about 100 O, and a uniform background cancels any charge. Its O are matched to the perfect film's by the least movement, which also names any vacant site, and a distance from the defect is from the nearest of that site and its H. r²SCAN and LAK are meta-GGAs, and HSE06 is a screened hybrid. A quadrupole coupling, as NMR sees it, is C_Q = eQV_zz/h, where V_zz is the largest principal value in size of the electric field gradient at the nucleus, with the atoms at rest and no spin. η is that tensor's asymmetry, from 0 to 1, and near 1 the sign of C_Q means little. Q is 2.85783 for ²H, −25.58 for ¹⁷O, 772 for ¹¹⁵In, 107 for ⁷¹Ga and 122 for ⁶⁷Zn, in mb (Pyykkö, Mol. Phys. 116, 1328, 2018), the last good to 8%. The cores are frozen, so their polarisation is left out. The atoms described are any H, any hydroxyl's O, the nearest metal to any H on metal and, where electrons are trapped, the nearby metal or pair of metals whose spheres gain most s electrons in r²SCAN. Beside an H, those must also match the metals that hold the electrons in our DFT code. If that leaves no O or no metal, the most changed one is added, which is that within 4 Å whose 1s level the defect moves most, up or down. In, Ga and Zn count as bonded to O within 2.65, 2.35 and 2.5 Å, and to H within 2.45, 2.2 and 2.25, and H to O within 1.3.", "film's_making": "The film is modelled by 6 cubic, periodic and stoichiometric cells of 150 atoms, with no surface and no hydrogen of their own. A learned potential cooled each from a melt, at 30 K/ps from 1,900 to 700 K, at no pressure. Most compositions were cooled more slowly, but those like this one then tend to crystallise. 2 more of this film's cells were dropped for beginning to crystallise. r²SCAN relaxed the cells to zero pressure, though a cube keeps a shear stress of about 1 GPa, and aged them: it put a vacancy (neutral, and +2) or a proton at each O, or a hydride beside each metal atom, relaxed, undid that and relaxed again, and kept any form that was over 0.04 eV lower with no O–O or metal–metal bond. A wider search can still find lower ones. A sputtered or ALD film isn't made so, and its structure may differ.", "known_errors": "Against PySCF's r²SCAN with all electrons in 11 small molecules, the gradients at In, Ga and Zn were on average 10 to 12% too small with the usual potentials, and 2 to 4% with semicore ones, which free the next s and p shells. With either they were about 4% too small at O, and 3% too large at H. In four cells of amorphous InGaZnO₄, semicore potentials raised In's by 10%, Ga's by 9% and Zn's by 4%. No value here is corrected for that. In five defects' cells with the usual potentials, a cutoff of 600 eV or four k-points moved an element's in r²SCAN by under 1% on average. No larger cell was tried, and no second code has repeated a film.", "lab_check": "Against seven measured couplings of Zn, Ga and O in crystalline oxides and hydroxides, r²SCAN's median miss was 20%, which misses our bar of 15%, LAK's 20% and HSE06's 18%. r²SCAN's were 20 to 26% too small at three Ga, 43% at the one Zn, and up to 17% too large at three O. With semicore potentials, which we tried afterwards, its median miss was 18%. We found none at In or H, or in a film.", "series": "Quadrupole couplings: added H atoms in amorphous In–Zn oxide (In:Zn = 1:5)", "cell": {"name": "cell 2, site 101", "atoms_with_no_defect": "In12 Zn60 O78", "side_Å": 12.24, "film's_density_g/cm³": 5.92}, "charge": "+1", "hydrogen_is": "a hydroxyl", "atoms_within_4_Å_of_the_defect_or_described_below,_by_their_numbers_in_this_cell,_xyz_in_Å": "H 150: 0.00 0.00 0.00; O 140: -0.73 0.64 0.03; O 123: 1.63 -1.41 -0.63; Zn 52: 2.28 0.48 -0.62; Zn 41: -2.14 -0.27 -1.12; O 141: 1.89 0.26 1.57; Zn 26: -0.17 2.54 -0.37; Zn 58: 0.42 1.44 2.23; Zn 51: -2.21 0.18 1.59; Zn 40: 1.57 -1.68 1.48; O 101: -2.60 -1.58 0.29; O 122: -1.20 -0.79 -2.71; O 129: 1.73 2.41 -0.77; In 6: 0.53 -2.00 -2.34; O 87: 0.11 -2.89 1.82; O 144: -1.60 1.82 2.43; O 83: 0.42 3.23 1.41; O 75: -1.65 -0.81 3.21; O 110: -3.24 1.21 -1.77; O 97: 2.81 0.82 -2.58; O 120: -0.75 -3.53 -1.57", "nuclei": [{"nucleus": "²H of atom 150", "is": "a hydroxyl's H", "neighbours_(and_how_many_O_each_metal_has)": "nearest O at 0.972 and 2.25 Å; its O has Zn at 2.02 Å (4 O), Zn at 2.04 Å (4 O), Zn at 2.20 Å (5 O)", "C_Q_MHz": {"r²SCAN": 0.279, "LAK": 0.279, "HSE06": 0.28}, "η": {"r²SCAN": 0.04, "LAK": 0.04, "HSE06": 0.04}}, {"nucleus": "¹⁷O of atom 140", "is": "a hydroxyl's O", "neighbours_(and_how_many_O_each_metal_has)": "Zn at 2.02 Å (4 O), Zn at 2.04 Å (4 O), Zn at 2.20 Å (5 O); H at 0.972 Å", "from_the_defect_Å": 0.97, "in_the_perfect_film": "Zn at 1.93 Å (4 O), Zn at 1.94 Å (4 O), Zn at 2.01 Å (5 O), Zn at 2.18 Å (5 O)", "moved_from_there_Å": 0.27, "in_the_perfect_film_in_r²SCAN": {"C_Q_MHz": 3.44, "η": 0.31}, "C_Q_MHz": {"r²SCAN": -6.36, "LAK": -6.7, "HSE06": -6.41}, "η": {"r²SCAN": 0.49, "LAK": 0.44, "HSE06": 0.51}}, {"nucleus": "⁶⁷Zn of atom 41", "is": "the most changed metal within 4 Å", "neighbours": "O at 1.92, 1.95, 1.98 and 2.04 Å; nearest metal Zn at 2.75 Å", "from_the_defect_Å": 2.43, "in_the_perfect_film": "O at 1.93, 1.94, 2.03 and 2.04 Å; nearest metal Zn at 2.67 Å", "moved_from_there_Å": 0.3, "in_the_perfect_film_in_r²SCAN": {"C_Q_MHz": -15.6, "η": 0.41}, "C_Q_MHz": {"r²SCAN": 17.8, "LAK": 18.4, "HSE06": 18.3}, "η": {"r²SCAN": 0.68, "LAK": 0.67, "HSE06": 0.7}}], "other_atoms_within_4_Å": {"columns": "the atom (and its neighbours), its distance from the defect in Å, C_Q in MHz in the perfect film in r²SCAN, the same here in r²SCAN, LAK and HSE06, and η here in r²SCAN", "rows": ["O 123 (InZn3) 2.25 3.17 2.97 2.75 3.14 0.65", "Zn 52 (5 O) 2.42 16.2 -12.4 -12.8 -12.9 0.56", "O 141 (InZn3) 2.47 2.72 2.98 2.89 3.09 0.78", "Zn 26 (4 O) 2.57 19.5 -15.8 -16.1 -16.4 0.29", "Zn 58 (4 O, was 5 O) 2.69 17.2 23.6 24.2 23.9 0.32", "Zn 51 (5 O) 2.73 9.4 15.7 16.1 16.3 0.80", "Zn 40 (4 O) 2.74 27.5 28.2 28.7 28.5 0.71", "O 101 (In3Zn2) 3.06 2.41 3.00 2.82 3.10 0.40", "O 122 (InZn3) 3.06 1.63 1.84 1.70 1.94 0.43", "O 129 (InZn3) 3.07 -1.24 -1.26 -1.24 -1.33 0.57", "In 6 (5 O) 3.13 169 170 167 178 0.28", "O 87 (InZn3) 3.42 -1.38 -1.54 -1.42 -1.58 0.88", "O 144 (Zn4, was Zn5) 3.43 1.32 1.81 1.68 1.92 0.65", "O 83 (InZn3) 3.55 1.63 1.81 1.82 1.78 0.50", "O 75 (In2Zn) 3.70 -4.52 -4.84 -4.55 -5.12 0.77", "O 110 (InZn3) 3.88 -2.51 -2.94 -2.74 -3.13 0.29", "O 97 (Zn4) 3.91 0.84 0.96 1.07 0.91 0.34", "O 120 (In3Zn) 3.94 3.30 3.29 3.13 3.44 0.71"]}, "run_times": ["r²SCAN ground state, with core levels and field gradients, in VASP, 2 runs (150 to 151 atoms): 444 to 463 s each on 16 vCPUs (AMD EPYC, Intel Xeon).", "LAK ground state, with core levels and field gradients, in VASP (151 atoms): 608 s on 16 vCPUs (AMD EPYC).", "HSE06 ground state, with core levels and field gradients, in VASP (151 atoms): 2,008 s on 16 vCPUs (AMD EPYC)."]}